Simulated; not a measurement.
{"formula": "Na2SrZn2O4", "space_group": "C2/m", "property": "spin–orbit splittings at the band edges", "method": {"name": "r²SCAN with spin–orbit coupling", "program": "dft", "known_error": "In our tests on 11 semiconductors with no atom heavier than tellurium, r²SCAN's split-off energies were typically 5% under the measured ones (in Carrier and Wei, arXiv:cond-mat/0403409), while its gaps are usually too narrow, and its spin splittings have had only one test against measurement (Sakano et al., arXiv:1205.3005)."}, "notes": ["The bands, and so the gap, were made self-consistent with spin–orbit coupling, with no atom moved.", "The crystal has an inversion, which with time reversal keeps every level twofold, so no band's spins are split.", "Coordinates of k are in the reciprocal axes of the conventional cell.", "The remaining notes are on the crystal's structure and ground state.", "The gap of an oxide of Zn, Cd, In or tetravalent Sn in r²SCAN is often half the real one."], "values": {"r²SCAN_gap_without_the_coupling_eV": 2.23, "r²SCAN_gap_with_the_coupling_eV": 2.23, "valence_top_at": "near k = (0, 0.17, 0)", "conduction_bottom_at": "Γ", "valence_spin_splitting_meV": 0, "valence_spin_splitting_coefficient_α_eV_Å": 0, "conduction_spin_splitting_meV": 0, "conduction_spin_splitting_coefficient_α_eV_Å": 0}, "structure": {"cell": {"a": 11.215, "b": 3.436, "c": 8.399, "beta": 126.31}, "sites": [["Na", "4i", 0.1781, 0, 0.7886], ["Sr", "2a", 0, 0, 0], ["Zn", "4i", 0.3694, 0, 0.6229], ["O", "4i", 0.2316, 0, 0.3412], ["O", "4i", 0.4336, 0, 0.149]], "relaxed_in": "r²SCAN", "starting_structure": "a calculated one from the Alexandria database"}, "ground_state": {"method": "r²SCAN", "program": "dft", "energy_above_hull_meV_per_atom": 47, "magnetic_order": "none"}, "notes_on_the_results": {"notes": ["Without the coupling, neither edge is a threefold level that lies clear of the other bands, so no split-off energy is given."]}, "run_times": {"this_property": ["r²SCAN+SOC single point with band energies (9 atoms, 81 k-points, with a search for the band edges over many further k-points): 6 s on 16 vCPUs (Intel Xeon)."]}}